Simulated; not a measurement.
{"formula": "Cs3Ge2Cl7", "space_group": "I4/mmm", "property": "effective masses", "method": {"name": "r²SCAN+rVV10 without spin–orbit coupling or phonons, as the bare bands' conductivity masses, averaged over each edge's carriers at 300 K", "program": "The DFT code and BoltzTraP2 26.3.1", "known_error": "In our tests against HSE06 with spin–orbit coupling, r²SCAN's mean masses were 8% off for the electrons of 12 semiconductors and 13% off for the holes of nine, which were mostly too light."}, "notes": ["A carrier's mass is the harmonic mean over directions.", "The distance to the next band is the least at one k-point, among the states within 0.1 eV of the edge.", "Values are capped at 50 mₑ. A heavier mass is only rough, and the interpolation's noise can make it far too light.", "Coordinates of k are in the reciprocal axes of the conventional cell.", "The remaining notes are on the crystal's structure and ground state.", "The gap of a halide in r²SCAN+rVV10 is typically 25 to 35% too narrow, by our tests."], "structure": {"cell": {"a": 5.226, "c": 27.457}, "sites": [["Cs", "2a", 0, 0, 0], ["Cs", "4e", 0, 0, 0.1822], ["Ge", "4e", 0, 0, 0.4027], ["Cl", "2b", 0, 0, 0.5], ["Cl", "4e", 0, 0, 0.3075], ["Cl", "8g", 0, 0.5, 0.0953]], "relaxed_in": "r²SCAN+rVV10", "starting_structure": "a calculated one from the Alexandria database"}, "values": {"electron_mass_mₑ": 0.31, "electron_masses_by_direction_mₑ": {"in the ab plane": 0.21, "along c": 12}, "electron_density_of_states_mass_mₑ": 0.94, "effective_density_of_conduction_states_at_300_K_per_cm3": 2.3e+19, "conduction_bottom_at": "zone-boundary point k = (0.5, 0.5, 0)", "distance_to_the_next_conduction_band_eV": 0.0, "hole_mass_mₑ": 0.19, "hole_masses_by_direction_mₑ": {"in the ab plane": 0.13, "along c": "over 50"}, "hole_density_of_states_mass_mₑ": 0.52, "effective_density_of_valence_states_at_300_K_per_cm3": 9.5e+18, "valence_top_at": "zone-boundary point k = (0.5, 0.5, 0)", "distance_to_the_next_valence_band_eV": 0.53}, "ground_state": {"method": "r²SCAN+rVV10", "program": "dft", "energy_above_hull_meV_per_atom": 18, "magnetic_order": "none"}, "notes_on_the_results": {"notes": ["Holes, whose edge lies at the zone-boundary point k = (0.5, 0.5, 0): 0.13 mₑ in the ab plane and over 29000 along c, with a harmonic mean of 0.19. Their density-of-states mass, with all bands and valleys, is 0.52 mₑ. At the edge's own wavevector, the next band lies 0.55 eV lower. Among the states within 0.1 eV of the edge, that vertical distance falls to about 0.53 eV."]}, "run_times": {"this_property": ["r²SCAN+rVV10 single point with band energies (12 atoms, 25 k-points, bands at 21 k-points): 14 s on 4 vCPUs (Intel Xeon).", "r²SCAN+rVV10 single point with band energies, 5 runs (12 atoms, 25 k-points): from 6 s (bands at 62 k-points) to 23 s (bands at 320 k-points) on 16 vCPUs, summing to 77 s.", "BoltzTraP2, band interpolation and Boltzmann transport (12 atoms, 5 bands, 450 irreducible k-points): 4 s on 4 vCPUs (AMD EPYC).", "Together these used 22 vCPU-minutes."]}}